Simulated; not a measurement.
{"formula": "CaAl2Si6O16", "space_group": "P1", "property": "Raman spectrum", "method": {"name": "harmonic modes at Γ, from force constants, Born charges and Raman tensors by perturbation theory in r²SCAN, with Placzek's formula for a powder's areas at 532 nm and 300 K, off resonance", "program": "The DFT code, with our own scripts for the modes, their symmetries and their areas", "known_error": "In our tests on 40 insulators, half of 110 measured Raman lines were met within 1.4%, and nine in ten within 7%; the line of largest area was the one that is measured strongest in 8 of 10 crystals (whose spectra we took from memory), and no efficiency was set against a measured one."}, "notes": ["Strongest means of largest area. Widths aren't calculated, and a narrow line may stand taller.", "Only a few kinds of bond are examined in naming a mode's motion, so it may also stretch others.", "Stability away from Γ wasn't calculated.", "The remaining notes are on the crystal's structure and ground state.", "The gap in r²SCAN is typically 20 to 30% too narrow, by our tests."], "caution": "Some of these results are doubtful; see the notes after them.", "values": {"lines_allowed_by_symmetry": 72, "strongest_line_cm-1": 208, "strongest_line_percent_of_area": 12, "strongest_line_efficiency_1e-9_per_cm_per_sr": 8.3, "total_efficiency_1e-9_per_cm_per_sr": 69, "lines": [{"frequency_cm-1": 44, "symmetry": "A", "area_percent_of_strongest": null, "kinetic_energy_and_motion": "O 65%, Si 25%"}, {"frequency_cm-1": 73, "symmetry": "A", "area_percent_of_strongest": 59, "kinetic_energy_and_motion": "O 64%, Si 16%"}, {"frequency_cm-1": 88, "symmetry": "A", "area_percent_of_strongest": 25, "kinetic_energy_and_motion": "O 78%, Si 17%"}, {"frequency_cm-1": 115, "symmetry": "A", "area_percent_of_strongest": 12, "kinetic_energy_and_motion": "O 60%, Ca 21%, Si 16%"}, {"frequency_cm-1": 121, "symmetry": "A", "area_percent_of_strongest": 20, "kinetic_energy_and_motion": "Ca 44%, O 42%"}, {"frequency_cm-1": 133, "symmetry": "A", "area_percent_of_strongest": 13, "kinetic_energy_and_motion": "O 70%, Si 16%"}, {"frequency_cm-1": 134, "symmetry": "A", "area_percent_of_strongest": 7, "kinetic_energy_and_motion": "O 78%, Si 16%"}, {"frequency_cm-1": 145, "symmetry": "A", "area_percent_of_strongest": 32, "kinetic_energy_and_motion": "O 72%, Si 19%"}, {"frequency_cm-1": 163, "symmetry": "A", "area_percent_of_strongest": 4, "kinetic_energy_and_motion": "O 79%"}, {"frequency_cm-1": 168, "symmetry": "A", "area_percent_of_strongest": 42, "kinetic_energy_and_motion": "O 77%"}, {"frequency_cm-1": 183, "symmetry": "A", "area_percent_of_strongest": 6, "kinetic_energy_and_motion": "O 79%"}, {"frequency_cm-1": 192, "symmetry": "A", "area_percent_of_strongest": 16, "kinetic_energy_and_motion": "Ca 43%, O 36%, Si 16%"}, {"frequency_cm-1": 208, "symmetry": "A", "area_percent_of_strongest": 100, "kinetic_energy_and_motion": "O 71%"}, {"frequency_cm-1": 223, "symmetry": "A", "area_percent_of_strongest": 3, "kinetic_energy_and_motion": "O 69%, Ca 15%"}, {"frequency_cm-1": 233, "symmetry": "A", "area_percent_of_strongest": 6, "kinetic_energy_and_motion": "O 53%, Ca 33%"}, {"frequency_cm-1": 237, "symmetry": "A", "area_percent_of_strongest": 4, "kinetic_energy_and_motion": "O 63%, Ca 20%"}, {"frequency_cm-1": 260, "symmetry": "A", "area_percent_of_strongest": 11, "kinetic_energy_and_motion": "O 78%"}, {"frequency_cm-1": 280, "symmetry": "A", "area_percent_of_strongest": 16, "kinetic_energy_and_motion": "O 77%"}, {"frequency_cm-1": 283, "symmetry": "A", "area_percent_of_strongest": 7, "kinetic_energy_and_motion": "O 77%"}, {"frequency_cm-1": 292, "symmetry": "A", "area_percent_of_strongest": 3, "kinetic_energy_and_motion": "O 72%, Si 17%"}, {"frequency_cm-1": 308, "symmetry": "A", "area_percent_of_strongest": 21, "kinetic_energy_and_motion": "O 63%, Si 32%"}, {"frequency_cm-1": 313, "symmetry": "A", "area_percent_of_strongest": 4, "kinetic_energy_and_motion": "O 67%, Si 22%"}, {"frequency_cm-1": 320, "symmetry": "A", "area_percent_of_strongest": 2, "kinetic_energy_and_motion": "O 66%"}, {"frequency_cm-1": 324, "symmetry": "A", "area_percent_of_strongest": 2, "kinetic_energy_and_motion": "O 71%, Si 20%"}, {"frequency_cm-1": 330, "symmetry": "A", "area_percent_of_strongest": 10, "kinetic_energy_and_motion": "O 75%"}, {"frequency_cm-1": 342, "symmetry": "A", "area_percent_of_strongest": 3, "kinetic_energy_and_motion": "O 56%, Si 27%, Al 17%"}, {"frequency_cm-1": 348, "symmetry": "A", "area_percent_of_strongest": 15, "kinetic_energy_and_motion": "O 58%, Si 23%, Al 15%"}, {"frequency_cm-1": 376, "symmetry": "A", "area_percent_of_strongest": 2, "kinetic_energy_and_motion": "O 87%"}, {"frequency_cm-1": 387, "symmetry": "A", "area_percent_of_strongest": 10, "kinetic_energy_and_motion": "O 89%"}, {"frequency_cm-1": 397, "symmetry": "A", "area_percent_of_strongest": 38, "kinetic_energy_and_motion": "O 78%, Si 15%"}, {"frequency_cm-1": 407, "symmetry": "A", "area_percent_of_strongest": 4, "kinetic_energy_and_motion": "O 71%"}, {"frequency_cm-1": 418, "symmetry": "A", "area_percent_of_strongest": 8, "kinetic_energy_and_motion": "O 72%"}, {"frequency_cm-1": 427, "symmetry": "A", "area_percent_of_strongest": 43, "kinetic_energy_and_motion": "O 79%"}, {"frequency_cm-1": 437, "symmetry": "A", "area_percent_of_strongest": 5, "kinetic_energy_and_motion": "O 73%, Si 22%"}, {"frequency_cm-1": 443, "symmetry": "A", "area_percent_of_strongest": 10, "kinetic_energy_and_motion": "O 71%, Si 19%"}, {"frequency_cm-1": 448, "symmetry": "A", "area_percent_of_strongest": 18, "kinetic_energy_and_motion": "O 79%, Si 16%"}, {"frequency_cm-1": 462, "symmetry": "A", "area_percent_of_strongest": 27, "kinetic_energy_and_motion": "O 67%, Si 25%"}, {"frequency_cm-1": 467, "symmetry": "A", "area_percent_of_strongest": 7, "kinetic_energy_and_motion": "O 65%, Si 27%"}, {"frequency_cm-1": 469, "symmetry": "A", "area_percent_of_strongest": 5, "kinetic_energy_and_motion": "O 79%, Si 16%"}, {"frequency_cm-1": 478, "symmetry": "A", "area_percent_of_strongest": 6, "kinetic_energy_and_motion": "O 77%, Si 17%"}, {"frequency_cm-1": 494, "symmetry": "A", "area_percent_of_strongest": 79, "kinetic_energy_and_motion": "O 75%, Si 22%"}, {"frequency_cm-1": 520, "symmetry": "A", "area_percent_of_strongest": 4, "kinetic_energy_and_motion": "O 66%, Si 25%"}, {"frequency_cm-1": 540, "symmetry": "A", "area_percent_of_strongest": 3, "kinetic_energy_and_motion": "O 60%, Si 29%"}, {"frequency_cm-1": 562, "symmetry": "A", "area_percent_of_strongest": 4, "kinetic_energy_and_motion": "O 61%, Si 25%"}, {"frequency_cm-1": 576, "symmetry": "A", "area_percent_of_strongest": 12, "kinetic_energy_and_motion": "O 45%, Si 33%, Al 22%"}, {"frequency_cm-1": 618, "symmetry": "A", "area_percent_of_strongest": 10, "kinetic_energy_and_motion": "O 39%, Si 34%, Al 27%"}, {"frequency_cm-1": 663, "symmetry": "A", "area_percent_of_strongest": 2, "kinetic_energy_and_motion": "Si 46%, O 37%, Al 17%"}, {"frequency_cm-1": 694, "symmetry": "A", "area_percent_of_strongest": 2, "kinetic_energy_and_motion": "Si 44%, O 32%, Al 24%"}, {"frequency_cm-1": 711, "symmetry": "A", "area_percent_of_strongest": "<1", "kinetic_energy_and_motion": "Si 46%, O 29%, Al 24%"}, {"frequency_cm-1": 725, "symmetry": "A", "area_percent_of_strongest": 1, "kinetic_energy_and_motion": "Si 72%, O 18%"}, {"frequency_cm-1": 740, "symmetry": "A", "area_percent_of_strongest": 3, "kinetic_energy_and_motion": "Si 48%, O 29%, Al 23%"}, {"frequency_cm-1": 752, "symmetry": "A", "area_percent_of_strongest": 2, "kinetic_energy_and_motion": "Si 44%, O 32%, Al 24%"}, {"frequency_cm-1": 774, "symmetry": "A", "area_percent_of_strongest": 3, "kinetic_energy_and_motion": "Si 48%, O 30%, Al 22%"}, {"frequency_cm-1": 786, "symmetry": "A", "area_percent_of_strongest": 2, "kinetic_energy_and_motion": "Si 64%, O 23%"}, {"frequency_cm-1": 808, "symmetry": "A", "area_percent_of_strongest": 3, "kinetic_energy_and_motion": "Si 70%, O 24%; stretches Si–O"}, {"frequency_cm-1": 842, "symmetry": "A", "area_percent_of_strongest": 7, "kinetic_energy_and_motion": "Si 51%, O 37%"}, {"frequency_cm-1": 913, "symmetry": "A", "area_percent_of_strongest": 5, "kinetic_energy_and_motion": "O 72%, Si 24%; stretches Si–O"}, {"frequency_cm-1": 940, "symmetry": "A", "area_percent_of_strongest": "<1", "kinetic_energy_and_motion": "O 76%, Si 24%; stretches Si–O"}, {"frequency_cm-1": 967, "symmetry": "A", "area_percent_of_strongest": 8, "kinetic_energy_and_motion": "O 81%, Si 18%; stretches Si–O"}, {"frequency_cm-1": 972, "symmetry": "A", "area_percent_of_strongest": 4, "kinetic_energy_and_motion": "O 70%, Si 29%; stretches Si–O"}, {"frequency_cm-1": 1000, "symmetry": "A", "area_percent_of_strongest": 1, "kinetic_energy_and_motion": "O 79%, Si 20%; stretches Si–O"}, {"frequency_cm-1": 1023, "symmetry": "A", "area_percent_of_strongest": "<1", "kinetic_energy_and_motion": "O 76%, Si 24%; stretches Si–O"}, {"frequency_cm-1": 1042, "symmetry": "A", "area_percent_of_strongest": 3, "kinetic_energy_and_motion": "O 74%, Si 25%; stretches Si–O"}, {"frequency_cm-1": 1065, "symmetry": "A", "area_percent_of_strongest": 1, "kinetic_energy_and_motion": "O 76%, Si 23%; stretches Si–O"}, {"frequency_cm-1": 1073, "symmetry": "A", "area_percent_of_strongest": 4, "kinetic_energy_and_motion": "O 77%, Si 22%; stretches Si–O"}, {"frequency_cm-1": 1092, "symmetry": "A", "area_percent_of_strongest": 3, "kinetic_energy_and_motion": "O 74%, Si 24%; stretches Si–O"}, {"frequency_cm-1": 1104, "symmetry": "A", "area_percent_of_strongest": 2, "kinetic_energy_and_motion": "O 78%, Si 22%; stretches Si–O"}, {"frequency_cm-1": 1112, "symmetry": "A", "area_percent_of_strongest": 2, "kinetic_energy_and_motion": "O 80%, Si 18%; stretches Si–O"}, {"frequency_cm-1": 1131, "symmetry": "A", "area_percent_of_strongest": 7, "kinetic_energy_and_motion": "O 76%, Si 20%; stretches Si–O"}, {"frequency_cm-1": 1152, "symmetry": "A", "area_percent_of_strongest": 5, "kinetic_energy_and_motion": "O 77%, Si 22%; stretches Si–O"}, {"frequency_cm-1": 1174, "symmetry": "A", "area_percent_of_strongest": 13, "kinetic_energy_and_motion": "O 72%, Si 27%; stretches Si–O"}, {"frequency_cm-1": 1205, "symmetry": "A", "area_percent_of_strongest": 2, "kinetic_energy_and_motion": "O 75%, Si 21%; stretches Si–O"}], "optical_modes_by_where_symmetry_allows_them": {"Raman and infrared": "72A"}, "mean_electronic_permittivity": 2.31}, "structure": {"cell": {"a": 4.846, "b": 8.372, "c": 8.674, "alpha": 89.61, "beta": 89.75, "gamma": 89.21}, "sites": [["Ca", "1a", 0.0194, 0.0132, -0.0132], ["Al", "1a", 0.0005, 0.8516, 0.6662], ["Al", "1a", 0.7959, 0.717, 0.1661], ["Si", "1a", 0.0412, 0.2319, 0.6693], ["Si", "1a", 0.2878, 0.2118, 0.3312], ["Si", "1a", 0.3, 0.8496, 0.3336], ["Si", "1a", 0.5184, 0.7317, 0.8471], ["Si", "1a", 0.5586, 0.3628, 0.8394], ["Si", "1a", 0.7839, 0.3459, 0.1596], ["O", "1a", 0.0371, 0.2193, 0.2026], ["O", "1a", 0.0796, 0.8428, 0.1909], ["O", "1a", 0.1589, 0.2596, 0.4969], ["O", "1a", 0.1447, 0.8226, 0.4918], ["O", "1a", 0.2215, 0.8202, 0.8274], ["O", "1a", 0.2882, 0.2595, 0.7954], ["O", "1a", 0.4164, 0.0351, 0.3245], ["O", "1a", 0.4682, 0.5408, 0.884], ["O", "1a", 0.5308, 0.332, 0.2812], ["O", "1a", 0.5522, 0.7304, 0.3078], ["O", "1a", 0.6702, 0.8125, -0.0049], ["O", "1a", 0.6871, 0.2685, 0.9924], ["O", "1a", 0.703, 0.748, 0.6965], ["O", "1a", 0.7903, 0.3575, 0.7044], ["O", "1a", 0.8968, 0.5199, 0.1403], ["O", "1a", 0.9309, 0.0567, 0.7088]], "relaxed_in": "r²SCAN", "starting_structure": "a calculated one from the Materials Project"}, "ground_state": {"method": "r²SCAN", "program": "dft", "energy_above_hull_meV_per_atom": 43, "magnetic_order": "none"}, "notes_on_the_results": {"notes": ["Its lines under 50 cm⁻¹ aren't counted among the strongest, in the shares or in the efficiencies. They lie close to the laser's own line, and their areas go nearly as the inverse square of an unsure frequency. As calculated, and in percent of the strongest line above 50 cm⁻¹, the area is 18 at 44 cm⁻¹.", "The line at 494 cm⁻¹ is 79% as strong as the strongest, so the calculation's error could make them change places.", "In the vibration at 208 cm⁻¹, with the largest move of an atom taken as 0.1 Å, the first-order changes of length include −0.03 to +0.06 Å for Ca–O (2.28 to 2.66 Å long, and changing most at 2.66).", "For the three strongest lines above 50 cm⁻¹, the sites with at least 15% of the kinetic energy are: O8 (19%) in the A line at 208 cm⁻¹; none in the A line at 494 cm⁻¹; none in the A line at 73 cm⁻¹. An element's sites are numbered in the structure's order.", "Polar modes are given at their transverse frequencies, with only the Raman area that is scattered within about 15 cm⁻¹ of those. Their longitudinal and oblique waves scatter at other frequencies, up to 1261 cm⁻¹, and are left out of the lines, the total and the shares."]}, "run_times": {"this_property": ["r²SCAN DFPT Γ-point phonons, permittivity and Born charges with their ground state (25 atoms, 24 k-points, further k-points of its own for the field's response): 53 s on 16 vCPUs (AMD EPYC).", "r²SCAN DFPT Raman tensors and χ⁽²⁾ with their ground state (25 atoms, 16 k-points, 45-point k-mesh for the density and further k-points of its own for the field's response): 2.2 min on 16 vCPUs (Intel Xeon).", "Together these used 50 vCPU-minutes."]}}